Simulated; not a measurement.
{"formula": "Y2CuZn7", "space_group": "P-4m2", "property": "electric field gradients and quadrupole couplings", "method": {"name": "r²SCAN", "program": "dft", "known_error": "In our tests on 74 crystals, 83 quadrupole couplings of various elements lay typically 10% from the measured ones, and within 25% four times in five, though small ones can be far off."}, "notes": ["The gradients are for atoms at rest. Vzz is the tensor's principal value of largest size. A coupling is the size of eQVzz/h, for the isotope's tabulated quadrupole moment Q (Stone, IAEA, INDC(NDS)-0833, 2021). A site's number counts its element's sites in the structure's order."], "caution": "Some of these results are doubtful; see the notes after them.", "values": {"sites": {"Y": {"Vzz_1e21_V_per_m2": 2.92, "asymmetry": 0.17}, "Cu": {"Vzz_1e21_V_per_m2": -1.2, "asymmetry": 0.0, "Vzz_axis": "along c", "isotope": "63Cu", "quadrupole_coupling_size_MHz": 6.41, "highest_NQR_line_MHz": 3.2}, "Zn1": {"Vzz_1e21_V_per_m2": -1.55, "asymmetry": 0.0, "isotope": "67Zn", "quadrupole_coupling_size_MHz": 4.57, "highest_NQR_line_MHz": 1.37}, "Zn2": {"Vzz_1e21_V_per_m2": -2.2, "asymmetry": 0.0, "isotope": "67Zn", "quadrupole_coupling_size_MHz": 6.5, "highest_NQR_line_MHz": 1.95}, "Zn3": {"Vzz_1e21_V_per_m2": -2.18, "asymmetry": 0.0, "isotope": "67Zn", "quadrupole_coupling_size_MHz": 6.42, "highest_NQR_line_MHz": 1.93}, "Zn4": {"Vzz_1e21_V_per_m2": 0.7, "asymmetry": 0.26, "isotope": "67Zn", "quadrupole_coupling_size_MHz": 2.08, "highest_NQR_line_MHz": 0.615}, "Zn5": {"Vzz_1e21_V_per_m2": -0.6, "asymmetry": 0.95, "isotope": "67Zn", "quadrupole_coupling_size_MHz": 1.78, "highest_NQR_line_MHz": 0.475}}}, "structure": {"cell": {"a": 4.109, "c": 10.328}, "sites": [["Y", "2g", 0, 0.5, 0.2461], ["Cu", "1a", 0, 0, 0], ["Zn", "1b", 0.5, 0.5, 0], ["Zn", "1c", 0.5, 0.5, 0.5], ["Zn", "1d", 0, 0, 0.5], ["Zn", "2g", 0, 0.5, 0.6369], ["Zn", "2g", 0, 0.5, 0.8704]], "relaxed_in": "r²SCAN", "starting_structure": "a calculated one from the Alexandria database"}, "ground_state": {"method": "r²SCAN", "program": "dft", "energy_above_hull_meV_per_atom": 42, "magnetic_order": "none"}, "notes_on_the_results": {"notes": ["By Löwdin's projections, Cu's d orbitals hold 9.79 electrons, and dxy + dx²−y² − (dxz + dyz)/2 − dz² is +0.01, with z along the axis of Vzz. These counts move charge from anions to cations, so they compare only between sites with like neighbours, and to about 0.03 electron. A positive imbalance makes Vzz more positive, but uneven p orbitals, which aren't counted, often outweigh it.", "At Y, Zn1, Zn2, Zn3, Zn4 and Zn5, a coarser mesh of k-points may change the gradient by up to a quarter, or by 0.04 × 10²¹ V/m² where it is small.", "Where the asymmetry is near 1, Vzz's sign and axis say little."]}, "run_times": {"this_property": ["r²SCAN single point with electric field gradients (10 atoms, 2,250 k-points): 35 s on 16 vCPUs (AMD EPYC).", "r²SCAN single point with electric field gradients (10 atoms, 1,024 k-points): 62 s on 4 vCPUs (AMD EPYC).", "r²SCAN single point (10 atoms, 486 k-points): 47 s on 4 vCPUs (AMD EPYC).", "Together these used 17 vCPU-minutes."]}}